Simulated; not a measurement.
{"formula": "TiTaGaC", "space_group": "P-6m2", "property": "orbital make-up of the electronic states", "method": {"name": "r²SCAN, with Löwdin's projections of the states", "program": "our DFT code", "known_error": "In our tests on 61 crystals, our DFT code and VASP agreed within 0.05 eV on a centre and 1 point on a share nine times in ten, but another choice of orbitals often changes a share by 10 to 60% of itself, and typically moves a centre by 0.1 eV, or by 0.3 for an early metal's d and 0.7 for a metal's p."}, "notes": ["Our DFT code projects the states on free atoms' orbitals, made orthogonal by Löwdin's method, and our own script averages over energy, so counts and shares are approximate.", "A shell's centre is the mean energy of the middle 80% of its filled states, over all its element's atoms, and its marks are the means around their 10% and 90% points. Its count includes its share of the bonds, so a formally empty shell has one too.", "Energies are from the Fermi level, and states are counted down to −17 eV. A shell may have gaps between its marks, so its centre is a mean and needn't be a level. Weight in a distant band can pull a mark far out, and the centre too.", "Densities of states are of both spins, and are converged to about 5%, except beside narrow peaks and in dips. Those at the Fermi level are averaged over about 0.1 eV, so beside a steep edge they take in its tail.", "The rest of the states lies in shells that aren't named, such as most elements' outer s, or in no orbital, as between the atoms. Most metals' empty p shells aren't projected on, so their neighbours' counts and shares take in part of that weight.", "These states are calculated without spin–orbit coupling, which would split Ta 5d."], "values": {"filled_shells": {"Ti 3d": {"electrons_per_atom": 2.8, "centre_eV": -2.68, "lower_mark_eV": -6.9, "upper_mark_eV": -0.6}, "Ta 5d": {"electrons_per_atom": 3.9, "centre_eV": -3.39, "lower_mark_eV": null, "upper_mark_eV": -0.9}, "Ga 4s": {"electrons_per_atom": 1.2, "centre_eV": -6.41, "lower_mark_eV": -9.2, "upper_mark_eV": -3.1}, "Ga 4p": {"electrons_per_atom": 2.3, "centre_eV": -3.09, "lower_mark_eV": null, "upper_mark_eV": -1.1}, "C 2p": {"electrons_per_atom": 3.3, "centre_eV": -4.4, "lower_mark_eV": -6.1, "upper_mark_eV": -2.8}}, "states_at_the_fermi_level_per_eV_per_atom": 0.29, "mean_states_per_eV_per_atom_in_ranges_from_the_fermi_level": {"−1.5 to 0 eV": 0.39, "−0.3 to 0 eV": 0.25, "0 to 0.3 eV": 0.3, "0 to 1.5 eV": 0.48}, "shares_at_the_fermi_level_percent": {"Ti 3d": 53, "Ta 5d": 31, "Ga 4p": 10, "C 2p": 2, "Ga 4s": 1, "the rest": 3}, "states_at_the_fermi_level_per_eV_per_atom_of_its_element": {"Ti 3d": 0.62, "Ta 5d": 0.36, "Ga 4s": 0.008, "Ga 4p": 0.12, "C 2p": 0.028}}, "structure": {"cell": {"a": 3.074, "c": 13.503}, "sites": [["Ti", "2g", 0, 0, 0.3396], ["Ta", "2h", "1/3", "2/3", 0.1618], ["Ga", "1a", 0, 0, 0], ["Ga", "1d", "1/3", "2/3", 0.5], ["C", "2i", "2/3", "1/3", 0.2559]], "relaxed_in": "r²SCAN", "starting_structure": "a calculated one from the Open Quantum Materials Database"}, "ground_state": {"method": "r²SCAN", "program": "our DFT code", "energy_above_hull_meV_per_atom": 0, "magnetic_order": "none"}, "notes_on_the_results": {"notes": ["Part of Ta 5d lies far down, among the s bands, which pull its lower mark down to −8.3 eV, so that isn't given as a value.", "Part of Ga 4p lies far down, among the s bands, which pull its lower mark down to −7.6 eV, so that isn't given as a value.", "Within 1.5 eV of the Fermi level the density of states, per eV and atom and averaged over about 0.1 eV, is highest (0.83) at +1.45 eV. Within 1.5 eV of the Fermi level it is lowest (0.21) at −0.25 eV."]}, "run_times": {"this_property": ["Our DFT code, r²SCAN single point with density of states (8 atoms, 507 k-points, 3,125-point k-mesh for the density of states): 43 s on 4 vCPUs (AMD EPYC)."]}}